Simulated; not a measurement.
{"property": "formation energy and charge levels of a defect in a 2D semiconductor or insulator", "host": "monolayer SnSe₂ (1T)", "formula": "SnSe2", "defect": "Ta on a site of Sn", "symbol": "Ta_Sn", "series": ["Atoms on a site of Sn, in monolayer SnSe₂, with what is put in changing", "Monolayers with Ta on the site of a cation, with the host changing"], "method": "Plane-wave PAW DFT in our DFT code, on a free-standing monolayer that repeats only in its plane, with no symmetry and no vibrations. r²SCAN+rVV10 made 52 rough relaxations in a cell of 36 sites at one k-point, from different sites, remade bonds, random moves and net spins, and from the lowest neutral shapes among 120 relaxations in a learned potential. The search had no starts from the learned potential PET-MAD. In 3,051 other cases its starts gave a neutral form over 0.1 eV (4% of a typical gap) below the other first starts' in 1.0%, and such a form of another defect in 2.4%. That test covered only neutral states. r²SCAN+rVV10 relaxed the lowest few at each charge in the main cell of 108 sites at Γ, and HSE06, which has no dispersion here, relaxed the lowest few of those, and each charge's shape at the next. r²SCAN+rVV10 also tried HSE06's lowest. rev-vdW-DF2 relaxed only r²SCAN+rVV10's lowest, or failing that HSE06's. Each of these three functionals has its own lattice, which is held. Forces were brought under 0.025 eV/Å. The charges from −2 to +2 were tried. The screened hybrid is a single point on HSE06's structure. It is r²SCAN with a share of exact exchange that follows the sheet's calculated screening, from 10% at short range to 100% at long range. Spin–orbit coupling is only in the values that name it, which are single points with any moment along the normal. Each listed charge's lowest state in the main cell was tested by our DFT code's search for lower electronic states. A charged cell is corrected to a lone defect by our own form of the dielectric-slab correction (after Komsa and others, Phys. Rev. X 4, 031044), with r²SCAN+rVV10's static polarisabilities and the far atoms' potentials.", "lab_check_and_known_error": "This kind missed its lab check for levels, sites and ionisation energies, and passed it for the type of doping. The levels were measured by tunnelling in Mo and W dichalcogenides on substrates, while these sheets are free, and are themselves uncertain by 0.1 to 0.35 eV. With spin–orbit shifts added, HSE06's one-electron levels missed 21 measured depths by 0.30 eV on average (14% of the gap, against a mark of 10%), mostly by being shallower, and ordered 87% of clearly different pairs rightly. Its charge transition levels missed 12 by 0.29 eV (15%), the screened hybrid's by 0.27 (14%), and both ordered only 55% rightly. HSE06 had the measured type of doping in 24 of 26 cases, and the site, shape or spin in 10 of 14, some of them measured on thicker crystals, and two hosts' ionisation energies missed by 3% on average. Before doubtful measurements were set aside those were 25 of 29, 10 of 15 and, for three hosts, 6%. No formation energy was checked against a measurement. In r²SCAN+rVV10, and mostly in Mo and W dichalcogenides, a cell about twice as large moved formation energies and levels by 0.02 eV on average (under 1% of the mean energy or gap), though a shallow carrier's can move by 0.2. In that functional VASP repeated 49 formation energies to 0.02 eV on average (0.7% of their mean size), and 99 levels to under 0.01 eV (0.3% of the gap). In 59 cases from across this kind, a search with three times the starts found an HSE06 state that was over 0.1 eV lower (4% of a typical gap) at 10 of 195 charges, by up to 0.85 eV, though at none in a Mo or W dichalcogenide.", "definitions": "A defect counts as named while its guests stay near their sites and no other atom leaves its own by most of a bond. Other defects of the same atoms, such as swaps, weren't searched in full. Charge transition levels are thermodynamic, between the lowest shapes and spins found at each charge, and include the weakly screened energy of charging a sheet in vacuum. Of the band gaps, only the screened hybrid's and G₀W₀'s have that energy too, so a level just beyond another method's edge (a negative depth) can be inside a free sheet's gap. The screened hybrid's depths can be a few tenths of an eV too large, as its gap is mostly wider than G₀W₀'s and lacks spin–orbit coupling. A substrate or a dielectric would narrow the gap, and make donors and acceptors shallower. A carrier spreads over the cell if its mean weight on the outer half of the atoms is over 60% of that on all. A charge that is only such a carrier isn't counted, and a method that doesn't hold a charge has no value for its levels. A defect that is positive at mid-gap acts as a donor, and one that is negative as an acceptor, while a neutral one may still be a deep trap. There two charges are given where a level lies within 0.1 eV, and a neutral defect's spread carrier counts as given up. The screening length is 2π times the in-plane polarisability. One-electron levels are Kohn–Sham eigenvalues above that method's valence band, aligned by the far atoms with no charge correction. They're among the ten bands on either side of the last filled one, less those that spread over the cell. Without spin or spin–orbit coupling each holds two electrons. HSE06's solid reservoirs have r²SCAN+rVV10's cells, which are scaled to its own minimum unless they hold layers, chains or molecules. In a limit that is rich in one of the host's elements, the monolayer sets the other's, and no further compound is considered. A method in which the monolayer is unstable against its elements has no such limits. Heights count from the bent sheet, and nearest atoms are in Å from the defect's middle, with z along the normal. Moments are Hirshfeld's. A small v is a vacancy.", "notes": ["Ta_Sn(-1) has its Ta 0.18 Å from the site in r²SCAN+rVV10, from which rev-vdW-DF2 starts, against HSE06's 0.01.", "At the charge +2, r²SCAN+rVV10 didn't hold a further hole at the defect.", "In HSE06 the level to the charge -2 lies well inside the conduction band, and isn't listed.", "In HSE06 the charge -1 is stable over less than 0.15 eV, which is within the method's error."], "host_values": {"lattice_constants_Å": {"HSE06": [3.823], "r²SCAN+rVV10": [3.815], "rev-vdW-DF2": [3.848]}, "bonds_in_HSE06_Å": {"Sn–Se": [2.7]}, "band_gap_eV": {"HSE06": 1.52, "screened hybrid": 2.36, "r²SCAN+rVV10": 1.1, "rev-vdW-DF2": 0.71, "r²SCAN+rVV10 with spin–orbit coupling": 1.08, "G₀W₀ from r²SCAN, on HSE06's structure": 2.19}, "valence_band_from_the_vacuum_eV": {"HSE06": -6.58, "screened hybrid": -7.05, "r²SCAN+rVV10": -6.34, "rev-vdW-DF2": -6.17, "r²SCAN+rVV10 with spin–orbit coupling": -6.29}, "static_screening_length_in_r²SCAN+rVV10_Å": 57.8, "carriers_trapped_by_the_perfect_sheet": {"about": "In the same cells and methods, the sheet with no defect was searched for a pair of holes or of electrons that traps itself, from joined atoms and broken bonds, and in HSE06 for a single carrier, from a few distortions. A positive depth means that they are lower trapped than in the band, and a negative one that the state is metastable. No barrier to trapping was calculated, and none of this was checked against a measurement.", "states": [{"carriers": "two holes", "structure_in_HSE06": "Of the host's atoms, these have drawn together: Se–Se from 3.82 to 2.39 Å. Of the host's atoms, these have drawn apart: Se–Sn from 2.70 to 3.85 Å (×2). The sheet bends by 0.2 Å across the cell.", "transition": "(+2/0)", "above_the_valence_band_eV": {"HSE06": -0.08, "screened hybrid": 0.24, "r²SCAN+rVV10": -0.44}}]}, "formation_energy_eV_per_formula_unit": {"HSE06": -1.22, "r²SCAN+rVV10": -1.11, "rev-vdW-DF2": -0.81}}, "formation_energy_when_neutral_eV": {"caution": "Some of these results are doubtful; see the notes after them.", "from bcc Ta and α-Sn": {"HSE06": -1.03, "r²SCAN+rVV10": -0.87, "rev-vdW-DF2": -1.02}, "on the two limits": "They are lower bounds, since a guest's own compounds with the host's elements may form first, which can raise them by several eV.", "Sn-rich, with Ta from bcc Ta": {"HSE06": -1.03, "r²SCAN+rVV10": -0.87, "rev-vdW-DF2": -1.02}, "Se-rich, with Ta from bcc Ta": {"HSE06": -2.25, "r²SCAN+rVV10": -1.98, "rev-vdW-DF2": -1.83}, "notes_on_the_results": {"caution": ["The defect overlaps its images, so this value depends on the cell's size. In r²SCAN+rVV10 it moves by +0.13 eV from Γ to the zone's boundary."]}}, "charge_with_the_Fermi_level_at_mid_gap": {"HSE06": "+1 or 0", "screened hybrid": "+1 or 0", "r²SCAN+rVV10": "+1 or 0", "rev-vdW-DF2": "0"}, "charges_stable_within_the_gap": {"HSE06": [1, 0, -1], "screened hybrid": [1, 0, -1]}, "charge_transition_levels": [{"transition": "(+1/0)", "from_the_vacuum_eV": {"HSE06": -5.76, "screened hybrid": -5.82, "r²SCAN+rVV10": -5.81, "rev-vdW-DF2": -5.93, "r²SCAN+rVV10 with spin–orbit coupling": -5.79}, "above_the_valence_band_eV": {"HSE06": 0.82, "screened hybrid": 1.23, "r²SCAN+rVV10": 0.53, "rev-vdW-DF2": 0.25, "r²SCAN+rVV10 with spin–orbit coupling": 0.5}, "below_the_conduction_band_eV": {"HSE06": 0.7, "screened hybrid": 1.13, "r²SCAN+rVV10": 0.58, "rev-vdW-DF2": 0.47, "r²SCAN+rVV10 with spin–orbit coupling": 0.58}}, {"transition": "(0/-1)", "from_the_vacuum_eV": {"HSE06": -5.17, "screened hybrid": -5.22, "r²SCAN+rVV10": -5.24, "rev-vdW-DF2": -5.37, "r²SCAN+rVV10 with spin–orbit coupling": -5.22}, "above_the_valence_band_eV": {"HSE06": 1.4, "screened hybrid": 1.83, "r²SCAN+rVV10": 1.1, "rev-vdW-DF2": 0.8, "r²SCAN+rVV10 with spin–orbit coupling": 1.07}, "below_the_conduction_band_eV": {"HSE06": 0.12, "screened hybrid": 0.53, "r²SCAN+rVV10": 0.0, "rev-vdW-DF2": -0.09, "r²SCAN+rVV10 with spin–orbit coupling": 0.0}}], "agreement_of_the_methods": "HSE06, r²SCAN+rVV10 and rev-vdW-DF2 agree on the sign of the formation energy from the elements, and span 0.16 eV, or 16% of the largest. HSE06, screened hybrid, r²SCAN+rVV10 and rev-vdW-DF2 agree on its charge at mid-gap, though a level lies close to there. From the vacuum, the 4 functionals' (+1/0) levels span 0.17 eV, or 11% of HSE06's gap. From the vacuum, the 4 functionals' (0/-1) levels span 0.20 eV, or 13% of HSE06's gap.", "states": [{"charge": 1, "method": "HSE06", "net_spin_μB": 0, "structure": "One Ta lies 0.52 Å along the normal from a site of Sn, with 6 Se at 2.46 (×3) and 2.78 (×3) Å.", "Bader_charges_e": ["Ta +2.00"], "one_electron_levels_in_the_gap_eV": {"HSE06": ["1.28 (×2): empty, 60% on Se, 29% on Sn, 11% on Ta"], "r²SCAN+rVV10 with spin–orbit coupling": ["0.84 (×4): empty"]}, "charge_correction_eV": 0.54, "nearest_atoms": ["Ta 0.00 0.00 -0.62", "Se -0.01 2.00 1.31", "Se -1.74 -0.99 1.31", "Se 1.72 -0.99 1.32", "Se 0.00 -2.18 -1.75", "Se 1.89 1.10 -1.75", "Se -1.89 1.09 -1.76", "Sn -1.89 3.36 -0.03", "Sn 1.88 3.36 -0.01", "Sn -3.85 -0.04 -0.02", "Sn 1.96 -3.31 0.02", "Sn 3.85 -0.04 0.01", "Sn -1.97 -3.31 0.01"]}, {"charge": 0, "method": "HSE06", "net_spin_μB": 1, "structure": "One Ta lies 0.33 Å along the normal and 0.10 Å sideways from a site of Sn, with 6 Se at 2.48, 2.54 (×2), 2.67 (×2) and 2.79 Å.", "largest_moments_μB": ["Ta 0.42", "Sn 0.06", "Sn 0.06", "Se 0.05"], "Bader_charges_e": ["Ta +1.95"], "one_electron_levels_in_the_gap_eV": {"HSE06": ["0.81: up, filled, 50% on Se, 27% on Ta, 23% on Sn", "1.33: up, empty, 60% on Se, 29% on Sn, 11% on Ta", "1.34: down, empty, 61% on Se, 30% on Sn, 8% on Ta"], "r²SCAN+rVV10 with spin–orbit coupling": ["0.69: filled", "0.88 (×2): empty", "0.91: empty"]}, "nearest_atoms": ["Ta 0.00 0.00 -0.39", "Se 1.75 -0.93 1.39", "Se -1.77 -0.93 1.39", "Se -0.01 2.12 1.41", "Se -0.01 -2.08 -1.74", "Se 1.88 1.18 -1.62", "Se -1.90 1.18 -1.60", "Sn 1.96 -3.19 -0.02", "Sn -1.97 -3.20 -0.01", "Sn -1.90 3.40 0.03", "Sn 1.88 3.41 0.04", "Sn 3.83 0.08 -0.03", "Sn -3.84 0.09 -0.02"]}, {"charge": -1, "method": "HSE06", "net_spin_μB": 2, "structure": "One Ta lies on a site of Sn, with 6 Se at 2.61 Å.", "largest_moments_μB": ["Ta 0.76", "Se 0.07", "Se 0.07", "Se 0.07", "Se 0.07", "Se 0.07", "Se 0.07"], "Bader_charges_e": ["Ta +1.90"], "one_electron_levels_in_the_gap_eV": {"HSE06": ["0.90 (×2): up, filled, 50% on Se, 27% on Ta, 23% on Sn"], "r²SCAN+rVV10 with spin–orbit coupling": ["0.73 (×2): filled"]}, "charge_correction_eV": 0.54, "nearest_atoms": ["Ta 0.00 0.00 0.01", "Se 1.84 1.06 -1.50", "Se 0.00 -2.12 -1.51", "Se -1.84 1.06 -1.51", "Se 0.00 2.12 1.54", "Se 1.83 -1.06 1.54", "Se -1.83 -1.06 1.54", "Sn -1.91 -3.30 0.02", "Sn -3.81 0.00 0.02", "Sn -1.90 3.30 0.02", "Sn 1.91 -3.30 0.02", "Sn 3.81 0.00 0.02", "Sn 1.90 3.30 0.02"], "next_states_found": [{"higher_by_eV": {"HSE06": 0.07}, "net_spin_μB": 0, "structure": "One Ta lies 0.33 Å along the normal and 0.11 Å sideways from a site of Sn, with 6 Se at 2.49, 2.52 (×2), 2.64 (×2) and 2.80 Å."}]}], "run_times": ["r²SCAN+rVV10 single point in our DFT code (36 atoms): 18 s on 4 vCPUs (AMD EPYC).", "r²SCAN+rVV10 rough relaxations of the search, up to eight in turn, in our DFT code, 14 runs (36 atoms): 65 to 1,558 s each on 4 vCPUs (AMD EPYC 9755).", "relaxations with a learned potential, and not DFT (36 atoms): 10 s on one shared H100.", "r²SCAN+rVV10 single point in our DFT code, 6 runs (108 atoms): 45 to 293 s each on 16 vCPUs (AMD EPYC, AMD EPYC 9755).", "r²SCAN+rVV10 relaxation in our DFT code, 9 runs (108 atoms): 180 to 623 s each on 16 vCPUs (AMD EPYC 9755).", "HSE06 single point in our DFT code (108 atoms): 14 s on one H200.", "HSE06 relaxation in our DFT code, 9 runs (108 atoms): 18 to 51 s each on one H100.", "HSE06 search for a lower electronic state in our DFT code, 5 runs (108 atoms): 39 to 51 s each on one H100.", "r²SCAN+rVV10 search for a lower electronic state in our DFT code, 5 runs (108 atoms): 499 to 1,067 s each on 16 vCPUs (AMD EPYC 9755).", "screened hybrid single point in our DFT code (108 atoms): 36 s on one H200.", "screened hybrid single point with a search for a lower electronic state in our DFT code, 4 runs (108 atoms): 51 to 165 s each on one H100.", "rev-vdW-DF2 single point in our DFT code (108 atoms): 47 s on 16 vCPUs (AMD EPYC).", "rev-vdW-DF2 relaxation with a search for a lower electronic state in our DFT code, 4 runs (108 atoms): 198 to 610 s each on 16 vCPUs (AMD EPYC 9755).", "r²SCAN+rVV10 spin–orbit single point in our DFT code (108 atoms): 14 s on one H200.", "r²SCAN+rVV10 spin–orbit single point with a search for a lower electronic state in our DFT code, 4 runs (108 atoms): 22 to 52 s each on one H100."]}